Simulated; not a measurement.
{"formula": "CuAsP", "space_group": "P2_1/c", "property": "elastic stiffness", "method": {"name": "r²SCAN, from the stresses under strains of about 1% with the atoms relaxed, at 0 K", "program": "dft", "known_error": "In our tests of r²SCAN on semiconductors and insulators without moments, the bulk modulus was typically 6% from the measured one (167 crystals), and the shear modulus 4%, mostly too high (57)."}, "notes": ["The constants are the independent ones, in Voigt's notation, with x along a and y in the plane of a and b.", "The first three moduli are a polycrystal's, as Hill's means of Reuss's and Voigt's bounds, and they give the sound speeds and the Debye temperature. The hydrostatic bulk modulus is a single crystal's, in the limit of zero pressure. The minimum conductivity is Cahill's estimate of what vibrations alone would carry in the same solid fully disordered, at high temperature, and isn't the crystal's.", "An elastically stable crystal can still have unstable vibrations."], "structure": {"cell": {"a": 5.929, "b": 4.973, "c": 7.771, "beta": 111.3}, "sites": [["Cu", "4e", 0.1603, 0.0477, 0.4378], ["As", "4e", 0.2349, 0.7148, 0.7024], ["P", "4e", 0.4106, 0.1173, 0.0777]], "relaxed_in": "r²SCAN", "starting_structure": "a calculated one, made by putting other elements into a structure from the Materials Project or the Crystallography Open Database and relaxing it with the learned potential PET-OMat"}, "values": {"bulk_modulus_GPa": 86.6, "shear_modulus_GPa": 50.5, "young_modulus_GPa": 127, "poisson_ratio": 0.26, "elastically_stable": true, "elastic_constants_GPa": {"C11": 147, "C12": 59.7, "C13": 60.2, "C22": 142, "C23": 60.9, "C33": 131, "C44": 70.2, "C55": 61.3, "C66": 51.7, "C15": 6.8, "C25": -6.4, "C35": -13.6, "C46": -10.4}, "density_g_per_cm3": 5.27, "hydrostatic_bulk_modulus_GPa": 86.3, "bulk_modulus_bounds_GPa": [86.3, 86.9], "shear_modulus_bounds_GPa": [48.3, 52.6], "universal_anisotropy_index": 0.45, "bulk_over_shear_modulus": 1.72, "young_moduli_along_x_y_z_GPa": [108, 105, 91.9], "linear_compressibilities_along_x_y_z_per_TPa": [3.41, 3.76, 4.43], "longitudinal_sound_speed_km_per_s": 5.4, "transverse_sound_speed_km_per_s": 3.09, "mean_sound_speed_km_per_s": 3.44, "debye_temperature_K": 392, "minimum_lattice_thermal_conductivity_W_per_m_K": 0.95}, "ground_state": {"method": "r²SCAN", "program": "dft", "energy_above_hull_meV_per_atom": 23, "magnetic_order": "none"}, "notes_on_the_results": {"notes": ["The remaining notes are on the crystal's structure and ground state.", "At its size, the gap in r²SCAN is typically 20 to 40% too narrow, by our tests, and can be under half the real one."]}, "run_times": {"this_property": ["r²SCAN relaxation in a fixed cell for the elastic constants, 9 runs (12 atoms, 240 k-points): from 16 s (3 steps) to 40 s (5 steps) on 16 vCPUs (AMD EPYC), summing to 4.1 min.", "r²SCAN single point for the elastic constants (12 atoms, 240 k-points): 9 s on 16 vCPUs (AMD EPYC).", "Together these used 68 vCPU-minutes."]}}